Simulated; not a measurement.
{"formula": "RbNpS2", "space_group": "P6_3/mmc", "property": "effective masses", "method": {"name": "r²SCAN+rVV10 without spin–orbit coupling or phonons, as the bare bands' conductivity masses, averaged over each edge's carriers at 300 K", "program": "The DFT code and BoltzTraP2 26.3.1", "known_error": "We have no test on magnets or on f bands, whose masses depend strongly on the functional."}, "notes": ["A carrier's mass is the harmonic mean over directions.", "The distance to the next band is the least at one k-point, among the states within 0.1 eV of the edge.", "The masses are averaged over magnetic domains.", "A density-of-states mass is that of one band with both spins which would hold as many carriers.", "The moments are held in their order, which a real crystal may have lost at 300 K. Another order, even of nearly the same energy, can halve or double a heavy mass.", "In reality an actinide's 5f bands are much changed by spin–orbit coupling and by correlation, which are left out, so the figures for any edge that is made of them are only a rough guide.", "The remaining notes are on the crystal's structure and ground state.", "A partly filled 5f shell has several states in r²SCAN, and a calculation can end in one that is up to 0.1 eV per atom above the lowest, with another gap and another ranking of the magnetic orders.", "The ground state's moments on neptunium are the spins alone, without the orbital moments that spin–orbit coupling brings. The real moments on neptunium, and their order, may be quite different, or they may vanish.", "r²SCAN puts the filled 5f levels of neptunium too high and the empty ones too low, so the real gap may be much wider than r²SCAN's.", "The ground state's two gaps alone don't show whether spin–orbit coupling has inverted the bands.", "With spin–orbit coupling a gap in r²SCAN+rVV10 is usually too narrow, unless the bands are inverted, so it needn't be nearer the real one than the gap without.", "r²SCAN+rVV10 can choose the wrong magnetic order, or give one to a crystal that really has none."], "caution": "Some of these results are doubtful; see the notes after them.", "values": {"electron_mass_mₑ": 0.48, "electron_masses_by_direction_mₑ": {"in the ab plane": 0.42, "along c": 0.67}, "electron_density_of_states_mass_mₑ": 0.75, "effective_density_of_conduction_states_at_300_K_per_cm3": 1.6e+19, "conduction_bottom_at": "M", "distance_to_the_next_conduction_band_of_its_spin_eV": 0.23, "distance_to_the_conduction_bottom_of_the_other_spin_eV": 0.49, "hole_mass_mₑ": 1.1, "hole_masses_by_direction_mₑ": {"in the ab plane": 0.74, "along c": 9.0}, "hole_density_of_states_mass_mₑ": 2.1, "effective_density_of_valence_states_at_300_K_per_cm3": 7.6e+19, "valence_top_at": "Γ", "distance_to_the_next_valence_band_of_its_spin_eV": 0.0, "distance_to_the_valence_top_of_the_other_spin_eV": 2.36}, "structure": {"cell": {"a": 4.159, "c": 15.287}, "sites": [["Rb", "2c", "1/3", "2/3", 0.25], ["Np", "2a", 0, 0, 0], ["S", "4f", "1/3", "2/3", 0.5991]], "relaxed_in": "r²SCAN+rVV10", "starting_structure": "a calculated one from the Alexandria database"}, "ground_state": {"method": "r²SCAN+rVV10", "program": "dft", "energy_above_hull_meV_per_atom": 0, "magnetic_order": "ferromagnetic", "kind_of_order_is_decided_in_this_method": false}, "notes_on_the_results": {"notes": ["Spin–orbit coupling, which is left out, takes much of r²SCAN+rVV10's gap, so the real masses may be far from these, and even several times lighter.", "The gap of these bands, 0.52 eV, is well under HSE06's, 1.37, so their edges may be other states than the real ones, or have other shapes.", "The remaining notes are on the crystal's structure and ground state.", "The magnetic order is undecided, since the lowest states are too close to rank with confidence."]}, "run_times": {"this_property": ["r²SCAN+rVV10 single point with band energies, 6 runs (8 atoms, 168 k-points, spin-polarised): from 62 s (bands at 62 k-points) to 2.3 min (bands at 228 k-points) on 16 vCPUs (Intel Xeon), summing to 10 min.", "BoltzTraP2, band interpolation and Boltzmann transport (8 atoms, 7 bands, 543 irreducible k-points): 40 s on 4 vCPUs (AMD EPYC).", "Together these used 2.8 vCPU-hours."]}}